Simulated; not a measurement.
{"material": "amorphous Sn₅₃Si₂₇Ga₂₀ oxide", "nominal_atomic_percent": {"Ga": 6.9, "O": 65.52, "Si": 9.31, "Sn": 18.28}, "how_its_cells_were_made": "The learned potential PET-MAD-S 1.6 cooled 6 melts of about 100 atoms (starting temperature 3600 to 4100 K) at 79 to 90 K/ps, with its pressure corrected to DFT's, to 45% of their starting temperature, and then to 300 K in a few ps. VASP, in r²SCAN+rVV10 without spin, then relaxed each glass's atoms and volume at 0 K. Springs kept the hot anions from pairing. So fast a quench leaves more disorder than a real glass has, and the composition may really crystallise or unmix.", "cell": "Number 3 of 6. One cell's values scatter about the glass's.", "atoms_in_the_cell": {"Ga": 6, "O": 65, "Si": 10, "Sn": 18}, "structure": {"method": "A learned potential's quench, last relaxed in r²SCAN+rVV10 by our DFT code.", "cubic_cell_side_angstrom": 10.673, "positions_angstrom": {"Ga": [[1.96, 9.1, 3.49], [8.01, 5.22, 10.63], [9.27, 10.23, 1.14], [8.64, 7.34, 6.47], [10.56, 0.81, 8.78], [3.67, 10.49, 1.19]], "O": [[0.28, 10.65, 2.28], [1.16, 4.24, 0.9], [9.92, 3.12, 7.38], [4.44, 1.62, 5.26], [4.53, 7.28, 6.52], [9.41, 5.64, 5.88], [4.99, 9.94, 6.74], [1.46, 6.85, 0.56], [7.14, 1.63, 10.37], [3.15, 9.28, 10.27], [8.19, 0.67, 2.3], [3.08, 2.86, 7.47], [9.17, 2.76, 4.23], [10.31, 0.91, 0.04], [4.68, 4.11, 4.94], [0.88, 5.15, 9.15], [7.87, 7.66, 4.71], [5.45, 0.09, 0.85], [7.5, 6.91, 9.86], [3.79, 3.13, 9.96], [10.36, 7.98, 5.77], [5.15, 7.8, 1.26], [8.38, 4.47, 8.88], [7.96, 8.88, 7.5], [2.95, 3.36, 2.53], [9.83, 5.96, 0.4], [4.18, 0.67, 3.0], [0.5, 2.36, 2.27], [1.26, 2.21, 9.04], [6.07, 9.13, 3.36], [1.0, 4.82, 3.51], [2.44, 8.85, 7.12], [1.32, 10.31, 4.69], [7.91, 9.82, 10.53], [2.92, 8.99, 1.98], [6.84, 0.09, 5.22], [6.98, 6.42, 6.9], [5.95, 10.08, 9.04], [3.75, 5.44, 0.6], [3.51, 8.92, 4.68], [1.34, 2.37, 4.77], [6.14, 1.84, 7.81], [10.47, 9.62, 8.42], [4.47, 7.46, 9.16], [8.2, 4.0, 1.28], [10.15, 8.72, 0.23], [5.99, 4.74, 10.11], [1.09, 4.79, 6.48], [2.33, 1.04, 0.75], [7.38, 5.01, 4.28], [7.2, 6.83, 2.36], [3.53, 0.72, 8.79], [0.64, 0.86, 7.02], [0.91, 7.64, 3.28], [5.3, 3.25, 1.48], [2.24, 6.81, 5.34], [6.63, 2.6, 3.55], [5.07, 6.69, 3.81], [7.22, 3.24, 6.08], [9.56, 6.18, 3.22], [5.15, 4.8, 7.4], [8.59, 0.89, 8.1], [9.45, 10.56, 5.02], [8.98, 8.86, 2.44], [9.62, 6.98, 8.13]], "Si": [[0.82, 1.12, 1.19], [4.63, 4.16, 0.23], [6.55, 0.08, 10.39], [0.72, 5.48, 0.01], [8.05, 6.38, 3.66], [2.89, 2.15, 9.02], [3.17, 7.9, 5.95], [7.75, 3.37, 4.54], [1.43, 3.78, 2.43], [5.78, 7.61, 2.69]], "Sn": [[5.95, 6.23, 8.66], [7.22, 2.36, 1.56], [10.61, 1.21, 4.05], [3.98, 9.49, 8.48], [4.86, 10.39, 4.68], [3.42, 7.44, 0.41], [7.99, 9.74, 3.9], [1.18, 2.8, 6.66], [0.47, 9.64, 6.44], [4.49, 2.67, 3.43], [6.89, 10.56, 7.28], [10.34, 7.45, 1.78], [5.52, 5.86, 5.56], [8.94, 8.43, 9.3], [10.17, 5.11, 7.74], [0.46, 6.15, 4.84], [7.99, 2.77, 7.94], [4.93, 2.96, 6.66]]}}, "density": {"method": "The volume that VASP's r²SCAN+rVV10 gave after the learned potential's quench.", "known_error": "It was 4% from the measured density (root mean square) in 45 oxide glasses and dense films.", "g_per_cm3": 5.29}, "thermal_conductivity": {"method": "Calculated by the harmonic theory of Allen and Feldman, in r²SCAN+rVV10 without spin, by our plane-wave PAW DFT code. That relaxed the cell's atoms again at its volume, to 0.003 eV/Å, and found its force constants by perturbation theory, at 500 eV and Γ. They were interpolated to 4×4×4 wavevectors, with the long-ranged forces of the Born charges. A mode's diffusivity sums its couplings to the others by the heat flux, and we gave that sum's delta function a Gaussian's standard deviation of 1.2 meV, which is four spacings of the lower half of the modes. The modes have Bose–Einstein statistics, and the structure is frozen at every temperature. Anharmonicity, the long free paths of sound waves, any electrons' heat and a film's interfaces are left out.", "known_error": "It usually reads low, and it failed its check on films. For about 55 bulk oxide glasses at room temperature, it gave a median 0.8 of the measured value, and 0.65 to 1.1 for eight in ten. About a quarter of those were measured as diffusivities, which we multiplied by our own heat capacities. For 19 oxide and nitride films the median was 0.8 too, but that range was 0.5 to 1.6, and it predicted the changes between one laboratory's films no better than assuming none. In–Zn and In–Ga–Zn oxides read 0.45 to 0.75, and no oxide of Hf or Zr could be checked. Other temperatures are nearly unchecked, and the cold values can be much lower still, as Si₃N₄'s was at 100 K.", "at_300_k_w_per_m_k": 0.769, "along_x_y_and_z_at_300_k_w_per_m_k": [0.688, 0.835, 0.784], "by_temperature_w_per_m_k": {"100 K": 0.41, "150 K": 0.556, "200 K": 0.654, "250 K": 0.721, "300 K": 0.769, "400 K": 0.829, "500 K": 0.863, "600 K": 0.883}}, "dielectric_response": {"method": "Perturbation theory in r²SCAN+rVV10 by our DFT code, on a shifted 2×2×2 mesh, with the ions' part from the harmonic modes at Γ. One soft mode can dominate that part in a cell.", "known_error": "These weren't themselves checked against measurements. In 356 oxide cells both constants were a median 2% above those of a method in VASP, whose static constant erred by about 25% against measured oxides. That one was 1.6 to 1.8 times too high for five of nine films with much La or Zr, and only 0.4 to 0.6 of the four highest measured constants, those of Nb₂O₅, SrTa₂O₆, LaLuO₃ and a bismuth borate.", "electronic_dielectric_constant": 3.59, "static_dielectric_constant": 10.7, "mean_born_charges_e": {"Ga": 3.14, "O": -1.95, "Si": 3.45, "Sn": 4.08}}, "run_times": ["r²SCAN+rVV10 relaxation, perturbation theory with a field and Allen–Feldman sums in our DFT code (99 atoms): 511 s on 16 vCPUs (AMD EPYC)."]}